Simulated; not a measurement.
{"formula": "C12H22N4O10", "space_group": "P-1", "property": "Bader charges", "method": {"name": "r²SCAN+rVV10, with Bader's analysis of the density", "program": "our DFT code", "known_error": "In our tests on over 100 crystals, our DFT code's and VASP's mean charges of an element differed by 0.01 e in the median, and by about 0.3 e at most, in perchlorates, where our DFT code's match a calculation with all the electrons."}, "notes": ["Sites are numbered by element in the order of the structure's list, and are given only where an element's atoms differ by 0.05 e or more.", "A Bader charge is not an oxidation state: in a salt it's usually smaller, and in an alloy it also counts how the atoms share the space.", "Our own script averages the atoms' charges, and gives any maximum of the density on a bond between two like atoms of a non-metal or metalloid to those atoms.", "The remaining notes are on the crystal's structure and ground state.", "In a crystal of molecules, the gap in r²SCAN+rVV10 was typically 35 to 45% narrower than by G₀W₀ in our tests."], "values": {"mean_charges_e": {"C": 0.79, "H": 0.39, "O": -1.26, "N": -1.37}, "charges_of_unlike_sites_e": {"C1": 0.55, "C2": 0.41, "C3": 0.4, "C4": 0.54, "C5": 1.73, "C6": 1.1, "H1": 0.03, "H2": 0.64, "H3": 0.18, "H4": 0.15, "H5": 0.57, "H6": 0.57, "H7": 0.05, "H8": 0.63, "H9": 0.65, "H10": 0.2, "H11": 0.64, "O1": -1.21, "O2": -1.29, "O3": -1.22, "O4": -1.28, "O5": -1.28}, "mean_basin_volumes_Å3": {"C": 7.9, "H": 3.4, "O": 16.3, "N": 14.5}}, "structure": {"cell": {"a": 6.624, "b": 7.084, "c": 9.274, "alpha": 89.68, "beta": 101.58, "gamma": 108.93}, "sites": [["C", "2i", 0.0099, 0.1104, 0.0046], ["C", "2i", 0.0621, 0.7838, 0.5424], ["C", "2i", 0.0687, 0.7258, 0.4042], ["C", "2i", 0.2452, 0.244, 0.0722], ["C", "2i", 0.2617, 0.464, 0.0685], ["C", "2i", 0.2761, 0.3572, 0.5803], ["H", "2i", 0.0358, 0.8452, 0.1075], ["H", "2i", 0.1682, 0.7418, 0.929], ["H", "2i", 0.1913, 0.8607, 0.6337], ["H", "2i", 0.203, 0.7353, 0.3526], ["H", "2i", 0.1909, 0.4237, 0.7788], ["H", "2i", 0.2123, 0.2453, 0.3583], ["H", "2i", 0.3536, 0.2232, 0.0032], ["H", "2i", 0.3665, 0.013, 0.8451], ["H", "2i", 0.3905, 0.0976, 0.2158], ["H", "2i", 0.4518, 0.4129, 0.6126], ["H", "2i", 0.4351, 0.8048, 0.1895], ["O", "2i", 0.1341, 0.8673, 0.9076], ["O", "2i", 0.232, 0.532, 0.9419], ["O", "2i", 0.3146, 0.1983, 0.2179], ["O", "2i", 0.3021, 0.5639, 0.1875], ["O", "2i", 0.4775, 0.0523, 0.7852], ["N", "2i", 0.1437, 0.3613, 0.6698], ["N", "2i", 0.1542, 0.27, 0.4507]], "relaxed_in": "r²SCAN+rVV10", "starting_structure": "a measured one from the Crystallography Open Database"}, "ground_state": {"method": "r²SCAN+rVV10", "program": "our DFT code", "energy_above_hull_meV_per_atom": 164, "magnetic_order": "none"}, "notes_on_the_results": {"notes": ["The basins leave out 3% of the cell, where the density is under 0.001 electrons per bohr³.", "The remaining notes are on the crystal's structure and ground state.", "Its volume ends 5% smaller than in the measured structure from which it began. The calculation leaves out thermal and zero-point expansion."]}, "run_times": {"this_property": ["Our DFT code, r²SCAN+rVV10 single point with Bader charges (48 atoms, 120 k-points): 34 s on 16 vCPUs (AMD EPYC)."]}}